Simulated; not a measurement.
{"material": "amorphous In₃₄Sn₂₉Zn₂₉Zr₈ oxide", "nominal_atomic_percent": {"In": 13.39, "O": 60.63, "Sn": 11.42, "Zn": 11.42, "Zr": 3.15}, "how_its_cells_were_made": "The learned potential PET-MAD-S 1.6 cooled 6 melts of about 104 atoms (starting temperature 3100 to 3900 K) at 69 to 86 K/ps, with its pressure corrected to DFT's, to 45% of their starting temperature, and then to 300 K in a few ps. VASP, in r²SCAN+rVV10 without spin, then relaxed each glass's atoms and volume at 0 K. Springs kept the hot anions from pairing. So fast a quench leaves more disorder than a real glass has, and the composition may really crystallise or unmix.", "cells": 6, "density": {"method": "The volume that VASP's r²SCAN+rVV10 gave after the learned potential's quench.", "known_error": "It was 4% from the measured density (root mean square) in 45 oxide glasses and dense films.", "g_per_cm3": 6.49}, "thermal_conductivity": {"method": "Calculated by the harmonic theory of Allen and Feldman, in r²SCAN+rVV10 without spin, by our plane-wave PAW DFT code. That relaxed each cell's atoms again at its volume, to 0.003 eV/Å, and found its force constants by perturbation theory, at 500 eV and Γ. They were interpolated to 4×4×4 wavevectors, with the long-ranged forces of the Born charges. A mode's diffusivity sums its couplings to the others by the heat flux, and we gave that sum's delta function a Gaussian's standard deviation of 0.95 to 0.98 meV, which is four spacings of the lower half of the modes. The modes have Bose–Einstein statistics, and the structure is frozen at every temperature. Anharmonicity, the long free paths of sound waves, any electrons' heat and a film's interfaces are left out.", "known_error": "It usually reads low, and it failed its check on films. For about 55 bulk oxide glasses at room temperature, it gave a median 0.8 of the measured value, and 0.65 to 1.1 for eight in ten. About a quarter of those were measured as diffusivities, which we multiplied by our own heat capacities. For 19 oxide and nitride films the median was 0.8 too, but that range was 0.5 to 1.6, and it predicted the changes between one laboratory's films no better than assuming none. In–Zn and In–Ga–Zn oxides read 0.45 to 0.75, and no oxide of Hf or Zr could be checked. Other temperatures are nearly unchecked, and the cold values can be much lower still, as Si₃N₄'s was at 100 K.", "numerical_tests": "In tests on three to fourteen oxide cells each, other k-points, a higher cutoff or HSE06 moved the value at 300 K by under 2%. Twice the atoms moved Al₂O₃'s by 2%, and SiO₂'s by −1 ± 8%. VASP's force constants, with our own sum, agreed within 3% in two cells.", "cautions": ["Some of these results are doubtful; see the notes after them."], "at_300_k_w_per_m_k": 0.837, "its_standard_error_over_the_cells": 0.02, "by_cell_at_300_k_w_per_m_k": {"1": 0.841, "2": 0.817, "3": 0.901, "4": 0.851, "5": 0.762, "6": 0.85}, "thermal_diffusivity_at_300_k_mm2_per_s": 0.323, "by_temperature_w_per_m_k": {"100 K": 0.459, "150 K": 0.611, "200 K": 0.715, "250 K": 0.787, "300 K": 0.837, "400 K": 0.897, "500 K": 0.929, "600 K": 0.948}, "notes_on_the_results": {"cautions": ["In cell 1, the Bragg reflections are near or over our limit for a glass, so there may be some crystalline order."]}}, "minimum_thermal_conductivity": {"method": "Cahill and Pohl's formula, for comparison, with the speeds of sound from Voigt's averages of VASP's r²SCAN+rVV10 elastic constants. For those a learned potential proposed how the ions follow a strain.", "known_error": "For about 75 oxides and nitrides, the value at 300 K was a median 1.0 times the measured one, and 0.7 to 1.6 for eight in ten. Such cells' Young's moduli average about a fifth under the measured ones, so the speeds are probably a tenth low.", "longitudinal_and_transverse_speeds_km_per_s": [5.24, 2.58], "at_300_k_w_per_m_k": 0.95, "at_high_temperature_w_per_m_k": 1.1}, "thermodynamics": {"method": "Our harmonic sums over the same r²SCAN+rVV10 modes of our DFT code, at constant volume.", "known_error": "They weren't checked against measurements. They leave out anharmonicity, expansion, the glass transition and the configurational entropy.", "heat_capacity_j_per_g_k": {"100 K": 0.177, "150 K": 0.259, "200 K": 0.321, "250 K": 0.367, "300 K": 0.399, "400 K": 0.439, "500 K": 0.462, "600 K": 0.475}, "vibrational_entropy_at_300_k_j_per_k_and_mole_of_atoms": 21.6, "zero_point_energy_mev_per_atom": 62.6}, "vibrations": {"method": "Our sums over the same harmonic r²SCAN+rVV10 modes and Allen–Feldman diffusivities of our DFT code, with the cells pooled. A participation ratio is 1 where all atoms share a mode's energy equally.", "known_error": "They weren't checked against measurements. In four cells of various glasses, VASP's wavenumbers agreed within about 5 cm⁻¹ (root mean square). So small a cell describes the lowest band poorly, and overstates a localised mode's participation ratio.", "columns": ["per cent of the modes", "their mean diffusivity in mm²/s", "per cent of the conductivity at 300 K", "their mean participation ratio at Γ", "per cent of the infrared intensity at Γ, by the Born charges of every cell"], "by_wavenumber_per_cm": {"0 to 50": [1.7, 0.901, 5.9, 0.15, 0.3], "50 to 100": [8.8, 0.461, 15.9, 0.27, 1.3], "100 to 150": [11.9, 0.403, 18.3, 0.31, 2.2], "150 to 200": [10.1, 0.388, 14.6, 0.38, 5.1], "200 to 250": [9.2, 0.314, 10.4, 0.39, 6.7], "250 to 300": [7.6, 0.227, 5.9, 0.37, 7.9], "300 to 350": [6.3, 0.215, 4.4, 0.3, 12.6], "350 to 400": [6.7, 0.237, 4.8, 0.26, 14.4], "400 to 450": [6.4, 0.26, 4.7, 0.27, 14.7], "450 to 500": [6.8, 0.27, 4.8, 0.29, 10.7], "500 to 550": [6.3, 0.267, 4.0, 0.27, 7.8], "550 to 600": [5.9, 0.237, 3.0, 0.24, 6.3], "600 to 650": [4.9, 0.191, 1.8, 0.19, 3.8], "650 to 700": [3.9, 0.142, 1.0, 0.13, 3.0], "700 to 750": [2.4, 0.077, 0.3, 0.07, 2.0], "750 to 800": [1.0, 0.024, 0.0, 0.03, 0.9], "800 to 850": [0.2, 0.004, 0.0, 0.03, 0.1], "850 to 900": [0.1, 0.03, 0.0, 0.01, 0.2]}}, "dielectric_response": {"method": "Perturbation theory in r²SCAN+rVV10 by our DFT code, on a shifted 2×2×2 mesh, with the ions' part from the harmonic modes at Γ. One soft mode can dominate that part in a cell, so these are medians over every cell.", "known_error": "These weren't themselves checked against measurements. In 356 oxide cells both constants were a median 2% above those of a method in VASP, whose static constant erred by about 25% against measured oxides. That one was 1.6 to 1.8 times too high for five of nine films with much La or Zr, and only 0.4 to 0.6 of the four highest measured constants, those of Nb₂O₅, SrTa₂O₆, LaLuO₃ and a bismuth borate.", "electronic_dielectric_constant": 4.43, "static_dielectric_constant": 18.0, "mean_born_charges_e": {"In": 3.33, "O": -2.17, "Sn": 4.05, "Zn": 2.2, "Zr": 4.97}}, "run_times": ["r²SCAN+rVV10 relaxation, perturbation theory with a field and Allen–Feldman sums in our DFT code, 6 runs (102 to 104 atoms): 613 to 810 s each on 16 vCPUs (AMD EPYC)."]}